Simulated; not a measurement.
{"formula": "Ag5Br5F2", "space_group": "C2/m", "property": "electric field gradients and quadrupole couplings", "method": {"name": "r²SCAN", "program": "dft", "known_error": "In our tests on 74 crystals, none a known magnet or with a U, 83 quadrupole couplings lay typically 10% from the measured ones, but small ones can be far off, and in four salts with nearly degenerate d orbitals Fe's Mössbauer splittings were mostly 1.6 to 3 times too large."}, "notes": ["The gradients are for atoms at rest. Vzz is the tensor's principal value of largest size. A coupling is the size of eQVzz/h, for the isotope's tabulated quadrupole moment Q (Stone, IAEA, INDC(NDS)-0833, 2021). A site's number counts its element's sites in the structure's order.", "The gradients are those of the magnetic state, whose order, uneven filling of the orbitals or slight distortion can give a site a gradient or an asymmetry that the structure's symmetry forbids. Where it makes a site's atoms differ, the largest is given. An NQR line leaves out the hyperfine field of that order, which would split it.", "The remaining notes are on the crystal's structure and ground state.", "Without a U, r²SCAN can turn an insulating oxide or halide with moments into a metal.", "r²SCAN can give a metal moments that are too large, or that the real one lacks, and can choose the wrong order."], "caution": "Some of these results are doubtful; see the notes after them.", "values": {"sites": {"Ag1": {"Vzz_1e21_V_per_m2": -9.34, "asymmetry": 0.09}, "Ag2": {"Vzz_1e21_V_per_m2": -5.74, "asymmetry": 0.03}, "Ag3": {"Vzz_1e21_V_per_m2": 3.48, "asymmetry": 0.49}, "Br1": {"Vzz_1e21_V_per_m2": -17.1, "asymmetry": 0.7, "Vzz_axis": "at 86° to its shortest bond (to Ag)", "isotope": "79Br", "quadrupole_coupling_size_MHz": 127, "highest_NQR_line_MHz": 68.7}, "Br2": {"Vzz_1e21_V_per_m2": -29.0, "asymmetry": 0.01, "Vzz_axis": "at 88° to its shortest bond (to Ag)", "isotope": "79Br", "quadrupole_coupling_size_MHz": 217, "highest_NQR_line_MHz": 108}, "Br3": {"Vzz_1e21_V_per_m2": -21.2, "asymmetry": 0.22, "Vzz_axis": "along c (towards a neighbouring Ag)", "isotope": "79Br", "quadrupole_coupling_size_MHz": 158, "highest_NQR_line_MHz": 79.9}, "F": {"Vzz_1e21_V_per_m2": -3.18, "asymmetry": 0.49}}}, "structure": {"cell": {"a": 13.218, "b": 3.8, "c": 10.949, "beta": 91.99}, "sites": [["Ag", "2a", 0, 0, 0], ["Ag", "4i", 0.1204, 0, 0.3888], ["Ag", "4i", 0.3932, 0, 0.2551], ["Br", "2d", 0, 0.5, 0.5], ["Br", "4i", 0.2435, 0, 0.6653], ["Br", "4i", 0.3627, 0, -0.0013], ["F", "4i", 0.007, 0, 0.7665]], "relaxed_in": "r²SCAN", "starting_structure": "a calculated one from the Alexandria database"}, "ground_state": {"method": "r²SCAN", "program": "dft", "energy_above_hull_meV_per_atom": 7, "magnetic_order": "antiferromagnetic"}, "notes_on_the_results": {"notes": ["By Löwdin's projections, Br1's p orbital along the axis of Vzz holds 1.90 electrons, and the two across it 1.78 each on average; Br2's p orbital along the axis of Vzz holds 1.96 electrons, and the two across it 1.75 each on average; Br3's p orbital along the axis of Vzz holds 1.91 electrons, and the two across it 1.72 each on average. These counts move charge from anions to cations, so they compare only between sites with like neighbours, and to about 0.03 electron. In our tests such counts followed large changes of a gradient, but not always those of about 10%.", "At Ag1, Ag2, Ag3 and F, a coarser mesh of k-points may change the gradient by up to a quarter, or by 0.04 × 10²¹ V/m² where it is small."]}, "run_times": {"this_property": ["r²SCAN single point with electric field gradients, 2 runs (24 atoms, spin-polarised): 36 s (168 k-points) and 2.1 min (360 k-points) on 16 vCPUs.", "r²SCAN single point (24 atoms, 200 k-points, spin-polarised): 2.0 min on 16 vCPUs (AMD EPYC).", "Together these used 74 vCPU-minutes."]}}